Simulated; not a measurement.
{"material": "amorphous SiO₂/largely crystalline HfO₂ with an oxide layer of 75% Sn and 25% Na", "family": "dipole layers between amorphous silica and largely crystalline hafnia", "design": {"dopant": "Na", "codopant": "Sn", "share": 75}, "added_cations_1e14_per_cm2": {"Na": 1.81, "Sn": 5.44}, "method": "Learned potentials made this structure. NEP89 quenched the two films, and PET-MAD relaxed them, and then, with every mass set to 25 u, melted the middle of the stack at 5000 K, held it at 3200 K for 4.5 ps, cooled it to 1400 K in 9 ps and then to 100 K, and relaxed it. r²SCAN at 500 eV (PAW, Γ point, dipole correction) then relaxed it for up to 12 steps, towards 0.12 eV/Å. Atoms tagged 0 stayed where the potentials put them, and those tagged 2 moved as one body. The undoped stacks' and crystalline oxides' values were calculated beforehand in the DFT code, with the same PAW files. A threshold shift is the vacuum step of a blank, which is the same stack with a layer of HfO₂, less this stack's.", "check_against_measurements": "This method missed its check: for six elements, differences between mean shifts were 0.32 V off, where 0.25 was allowed and predicting no change gives 0.44. That supports a large change's direction, and not its size. The other quantities are unchecked. No measured shift was compared for Na. No measured shift was compared for Sn.", "limits": "There is no silicon channel, gate metal or fixed charge, and the layer was put at the interface by hand. The potentials have no explicit long-range electrostatics. PET-MAD's energies favour large dipoles more than r²SCAN's do, so it probably exaggerates differences between layers. The slab's free faces can set its gap. The melt's height is fixed by an assumed volume for each oxide, which the added thickness mostly repeats.", "note": "This is one small glass. Its step scatters from glass to glass by 0.6 to 1.2 V, depending on the layer, so only the mean of many is a prediction. A state's shares are as the DFT code divides it among the atoms, and another division would give other shares.", "zero_of_the_shifts": "The blank only adds HfO₂ to HfO₂, which should shift nothing, yet its vacuum step lies 0.26 ± 0.05 V from that of the stack with no layer, for an unknown cause. So the zero of these shifts is unsure by about that much, and those from the blank were mostly more negative than the measured ones.", "threshold_shift_of_all_cells_V": {"mean": -0.454, "standard_error": 0.077, "cells": 123, "mean_from_the_stack_with_no_layer": -0.196}, "r2SCAN": {"vacuum_step_hafnia_less_silica_eV": -0.944, "slab_gap_eV": 3.456, "highest_filled_state_shares": {"O": 0.96, "Si": 0.0, "Hf": 0.03, "Sn": 0.01, "Na": 0.0}, "lowest_empty_state_shares": {"O": 0.55, "Si": 0.09, "Hf": 0.01, "Sn": 0.35, "Na": 0.0}, "threshold_shift_V": -0.833, "largest_force_left_eV_per_angstrom": 0.114, "dopants": {"Na": {"effective_coordination_number": 4.15, "oxygen_bond_angstrom": 2.45, "share_of_its_oxygens_on_Si": 0.56, "share_of_its_oxygens_on_Hf": 0.44}, "Sn": {"effective_coordination_number": 5.22, "oxygen_bond_angstrom": 2.033, "share_of_its_oxygens_on_Si": 0.35, "share_of_its_oxygens_on_Hf": 0.58}}, "Si_O_Si_bridges": 40, "oxygens_on_one_Si": 16, "O_O_bonds": 0}, "structure_from_the_learned_potentials": {"cell_angstrom": [10.5, 10.5, 30.0], "elements": "O O Si O Si Si Si O O O O Si O O O O O O O Si O Si O Si O Si Si O O Si O Si O O O O O Si O O Si O Si Si O O Si O O O O Si Si O O O Si O Si O O O O O O O O Si O Si Si O O O O O Hf O O Hf Hf Hf O O Hf O O O O O Hf O O Hf Hf Hf Hf O O O O O Hf O Hf O O O Hf O O O O O O O Hf Hf Hf Hf Hf O Hf Hf O O O O O O Hf O O Hf O O O Hf O O Hf O O O O Sn O Sn Sn O O O O O O Na Na Sn O Sn O O O O Sn", "tags": "101011100100100101101010100100100100001110111010000001001110011101100010112121111111211222211212121111211221211222221111112121111111211112211111111111111111111111111", "positions_angstrom": [[3.733, 1.067, 10.194], [4.858, 1.587, 7.94], [5.112, 7.122, 9.768], [4.294, 5.002, 7.018], [9.823, 4.423, 12.598], [5.531, 3.924, 12.073], [4.838, 8.324, 14.639], [9.667, 4.363, 6.423], [8.791, 8.791, 8.566], [4.199, 6.96, 15.343], [9.619, 6.216, 8.086], [8.195, 3.984, 7.043], [4.32, 6.381, 10.962], [8.882, 0.385, 5.471], [7.023, 5.058, 6.687], [9.073, 3.829, 11.239], [2.601, 3.229, 6.207], [0.404, 9.721, 11.496], [6.456, 3.979, 10.715], [2.325, 1.642, 6.307], [9.168, 8.061, 17.622], [7.65, 1.052, 6.317], [0.904, 10.012, 14.05], [9.894, 7.629, 8.822], [9.21, 8.802, 14.833], [5.708, 5.776, 7.275], [1.197, 8.036, 6.547], [3.947, 3.637, 11.774], [0.794, 8.129, 8.144], [0.125, 5.529, 6.992], [2.797, 6.386, 13.016], [8.999, 10.402, 8.572], [2.305, 1.253, 7.911], [4.935, 7.949, 13.028], [0.942, 1.291, 5.565], [7.701, 0.554, 7.869], [5.988, 5.991, 8.863], [3.509, 1.893, 8.817], [9.019, 0.176, 12.931], [8.52, 8.46, 11.614], [4.371, 6.494, 12.588], [0.524, 9.231, 5.694], [9.733, 10.228, 14.339], [1.52, 10.35, 12.503], [9.557, 6.079, 12.563], [8.339, 3.732, 8.64], [5.458, 1.523, 13.725], [3.242, 3.494, 8.827], [4.696, 9.592, 7.383], [5.389, 7.23, 6.613], [7.774, 2.646, 6.264], [4.857, 0.524, 6.682], [4.173, 8.086, 7.291], [8.026, 6.031, 10.418], [3.883, 7.493, 8.785], [3.593, 0.827, 5.698], [7.958, 4.371, 10.185], [1.644, 1.444, 12.432], [9.03, 6.946, 11.329], [1.544, 5.079, 7.652], [6.196, 0.616, 5.784], [9.558, 0.883, 15.435], [0.916, 4.195, 12.41], [10.312, 7.229, 10.333], [0.556, 6.672, 5.926], [8.965, 0.259, 10.165], [3.804, 9.53, 14.921], [10.387, 0.167, 6.051], [2.803, 8.039, 6.43], [2.924, 4.26, 7.422], [9.294, 9.916, 11.527], [10.269, 0.291, 7.662], [5.069, 2.685, 21.046], [8.511, 1.05, 21.783], [6.141, 4.469, 22.705], [3.423, 9.616, 17.846], [1.866, 6.215, 23.682], [5.065, 6.16, 21.329], [7.714, 2.764, 20.08], [1.981, 9.777, 19.514], [0.011, 1.484, 17.088], [2.248, 3.577, 16.627], [6.252, 1.174, 15.087], [8.464, 7.942, 21.675], [9.551, 0.967, 23.46], [7.754, 6.039, 20.007], [6.691, 8.108, 17.639], [6.14, 0.968, 22.712], [8.337, 2.716, 23.806], [3.196, 7.967, 23.643], [7.029, 6.221, 22.087], [8.618, 0.742, 17.798], [5.6, 0.301, 12.637], [1.866, 9.712, 23.685], [4.205, 7.976, 21.859], [7.03, 2.718, 22.087], [9.047, 4.421, 19.649], [8.335, 6.211, 23.802], [0.172, 3.369, 16.408], [7.829, 9.88, 20.089], [1.654, 8.005, 16.131], [3.306, 4.236, 19.928], [9.553, 4.467, 23.447], [3.333, 8.134, 19.975], [2.547, 3.089, 13.057], [3.192, 0.965, 23.633], [0.115, 2.709, 22.743], [5.73, 1.5, 18.218], [7.03, 9.719, 22.09], [8.551, 4.452, 21.739], [2.643, 6.183, 21.73], [8.335, 9.713, 23.813], [0.114, 6.214, 22.746], [0.114, 9.713, 22.755], [6.139, 7.969, 22.714], [0.826, 4.462, 24.52], [4.137, 4.474, 21.847], [4.1, 0.93, 21.855], [4.823, 8.193, 18.43], [4.217, 2.533, 18.936], [1.267, 2.71, 20.184], [1.847, 5.424, 17.594], [9.552, 7.967, 23.455], [2.561, 6.153, 19.479], [3.194, 4.469, 23.632], [0.489, 0.694, 20.241], [3.263, 0.934, 19.912], [2.557, 9.753, 21.781], [2.549, 4.381, 14.794], [1.889, 1.472, 16.034], [2.337, 9.985, 16.147], [5.059, 9.778, 21.42], [0.826, 0.967, 24.529], [7.065, 1.634, 16.803], [2.855, 9.53, 12.12], [4.173, 6.403, 18.305], [9.464, 5.376, 17.881], [1.865, 2.714, 23.68], [0.825, 7.961, 24.527], [6.297, 8.716, 15.118], [7.883, 7.96, 19.362], [1.09, 7.635, 19.093], [9.988, 2.602, 18.945], [2.566, 2.678, 21.833], [0.935, 10.243, 17.772], [8.904, 1.045, 19.794], [6.008, 8.077, 20.004], [9.147, 4.618, 15.837], [2.217, 6.413, 14.948], [5.606, 8.596, 10.308], [7.721, 3.426, 16.671], [0.485, 4.549, 20.246], [5.445, 5.325, 12.965], [9.21, 3.887, 13.97], [6.19, 2.819, 13.033], [1.824, 5.888, 10.913], [5.588, 5.178, 16.293], [0.31, 6.897, 17.371], [3.928, 1.962, 14.005], [7.877, 7.925, 15.979], [2.061, 2.504, 18.404], [7.716, 6.019, 15.624], [4.158, 3.52, 17.211], [0.208, 6.045, 15.472], [4.524, 10.03, 11.237]]}, "structure_after_r2SCAN": {"cell_angstrom": [10.5, 10.5, 30.0], "elements": "O O Si O Si Si Si O O O O Si O O O O O O O Si O Si O Si O Si Si O O Si O Si O O O O O Si O O Si O Si Si O O Si O O O O Si Si O O O Si O Si O O O O O O O O Si O Si Si O O O O O Hf O O Hf Hf Hf O O Hf O O O O O Hf O O Hf Hf Hf Hf O O O O O Hf O Hf O O O Hf O O O O O O O Hf Hf Hf Hf Hf O Hf Hf O O O O O O Hf O O Hf O O O Hf O O Hf O O O O Sn O Sn Sn O O O O O O Na Na Sn O Sn O O O O Sn", "tags": "101011100100100101101010100100100100001110111010000001001110011101100010112121111111211222211212121111211221211222221111112121111111211112211111111111111111111111111", "positions_angstrom": [[3.742, 1.037, 10.175], [4.858, 1.587, 7.94], [5.123, 7.107, 9.75], [4.294, 5.002, 7.018], [10.104, 4.283, 12.497], [5.741, 3.758, 12.047], [5.25, 8.032, 14.64], [9.667, 4.363, 6.423], [8.791, 8.791, 8.566], [4.624, 6.673, 15.382], [9.619, 6.216, 8.086], [8.195, 3.984, 7.043], [4.375, 6.338, 10.947], [8.882, 0.385, 5.471], [7.023, 5.058, 6.687], [9.301, 3.742, 11.15], [2.601, 3.229, 6.207], [0.506, 9.61, 11.383], [6.644, 3.795, 10.696], [2.325, 1.642, 6.307], [9.609, 7.619, 17.545], [7.65, 1.052, 6.317], [1.083, 9.814, 13.933], [9.894, 7.629, 8.822], [9.533, 8.51, 14.765], [5.708, 5.776, 7.275], [1.197, 8.036, 6.547], [4.185, 3.453, 11.69], [0.794, 8.129, 8.144], [0.125, 5.529, 6.992], [3.058, 6.24, 13.101], [8.999, 10.402, 8.572], [2.305, 1.253, 7.911], [5.235, 7.754, 13.022], [0.942, 1.291, 5.565], [7.701, 0.554, 7.869], [5.988, 5.991, 8.863], [3.509, 1.893, 8.817], [9.172, 0.005, 12.942], [8.618, 8.347, 11.629], [4.588, 6.354, 12.557], [0.524, 9.231, 5.694], [9.95, 9.974, 14.283], [1.647, 10.185, 12.404], [9.785, 5.938, 12.513], [8.339, 3.732, 8.64], [5.687, 1.338, 13.641], [3.242, 3.494, 8.827], [4.696, 9.592, 7.383], [5.389, 7.23, 6.613], [7.774, 2.646, 6.264], [4.857, 0.524, 6.682], [4.173, 8.086, 7.291], [8.097, 5.93, 10.481], [3.883, 7.493, 8.785], [3.593, 0.827, 5.698], [8.102, 4.287, 10.195], [1.787, 1.276, 12.337], [9.141, 6.835, 11.347], [1.544, 5.079, 7.652], [6.196, 0.616, 5.784], [9.703, 0.595, 15.423], [1.199, 4.103, 12.266], [10.363, 7.176, 10.302], [0.556, 6.672, 5.926], [8.998, 0.2, 10.182], [4.254, 9.26, 14.937], [10.387, 0.167, 6.051], [2.803, 8.039, 6.43], [2.924, 4.26, 7.422], [9.393, 9.806, 11.501], [10.269, 0.291, 7.662], [5.612, 2.152, 20.929], [9.029, 0.506, 21.692], [6.671, 3.933, 22.611], [3.877, 9.119, 17.822], [2.396, 5.679, 23.588], [5.596, 5.619, 21.245], [8.252, 2.246, 20.004], [2.467, 9.277, 19.487], [0.42, 1.079, 17.017], [2.759, 3.05, 16.476], [6.513, 0.908, 14.955], [8.99, 7.41, 21.576], [10.081, 0.43, 23.366], [8.267, 5.509, 19.943], [7.141, 7.588, 17.559], [6.669, 0.432, 22.618], [8.867, 2.18, 23.712], [3.726, 7.431, 23.549], [7.559, 5.685, 21.993], [9.082, 0.27, 17.754], [5.843, 0.221, 12.439], [2.396, 9.176, 23.591], [4.746, 7.427, 21.764], [7.56, 2.182, 21.993], [9.576, 3.91, 19.575], [8.865, 5.675, 23.708], [0.636, 2.947, 16.31], [8.342, 9.342, 20.012], [2.024, 7.661, 16.092], [3.84, 3.715, 19.824], [10.083, 3.931, 23.353], [3.826, 7.588, 19.903], [2.764, 2.888, 12.91], [3.722, 0.428, 23.539], [0.645, 2.173, 22.65], [6.265, 1.028, 18.031], [7.56, 9.182, 21.996], [9.101, 3.921, 21.642], [3.168, 5.632, 21.634], [8.865, 9.176, 23.719], [0.644, 5.678, 22.652], [0.643, 9.176, 22.661], [6.669, 7.432, 22.62], [1.356, 3.926, 24.426], [4.666, 3.935, 21.756], [4.627, 0.404, 21.756], [5.281, 7.653, 18.347], [4.76, 2.032, 18.8], [1.829, 2.193, 20.086], [2.35, 5.018, 17.396], [10.081, 7.431, 23.362], [3.039, 5.616, 19.385], [3.724, 3.932, 23.538], [1.004, 0.211, 20.226], [3.761, 0.466, 19.804], [3.067, 9.255, 21.672], [2.925, 4.041, 14.694], [2.273, 1.024, 15.936], [2.78, 9.567, 16.181], [5.576, 9.244, 21.324], [1.356, 0.431, 24.435], [7.593, 1.156, 16.582], [2.995, 9.364, 12.025], [4.664, 5.855, 18.237], [9.939, 4.914, 17.826], [2.395, 2.178, 23.586], [1.355, 7.425, 24.433], [6.739, 8.368, 15.075], [8.355, 7.428, 19.278], [1.573, 7.161, 19.032], [10.522, 2.091, 18.877], [3.112, 2.163, 21.745], [1.391, 9.873, 17.769], [9.418, 0.515, 19.713], [6.492, 7.528, 19.91], [9.612, 4.21, 15.765], [2.648, 6.029, 15.047], [5.667, 8.563, 10.254], [8.235, 2.953, 16.598], [1.052, 4.058, 20.104], [5.674, 5.186, 12.858], [9.597, 3.618, 13.855], [6.396, 2.701, 13.061], [1.88, 6.087, 11.086], [6.055, 4.725, 16.208], [0.739, 6.461, 17.336], [4.13, 1.717, 13.879], [8.306, 7.495, 15.899], [2.58, 2.06, 18.283], [8.159, 5.593, 15.559], [4.648, 3.039, 17.072], [0.6, 5.689, 15.421], [4.616, 10.012, 11.145]]}, "run_times": ["melt and quench of 2 cells with the learned potential PET-MAD, 64 runs (165 atoms): 2,116 to 9,102 s each on 4 vCPUs (AMD EPYC, Intel Xeon).", "r²SCAN relaxation, 128 runs (165 atoms): 138 to 1,027 s each on 16 vCPUs (AMD EPYC, Intel Xeon).", "HSE06 single point, 4 runs (165 atoms): 750 to 912 s each on 16 vCPUs (Intel Xeon)."]}